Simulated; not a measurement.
{"formula": "YNiP", "space_group": "P-6m2", "property": "relaxed structure and formation energy", "method": {"name": "r²SCAN", "program": "dft", "known_error": "On compounds other than oxides and halides in our tests, it missed measured formation enthalpies by 0.06 eV per atom and volumes by 1.6% on average. Its competing phases and elements may have used any of our builds. Put on one zero, their energies agreed within 0.13 meV per atom in nine of ten, but about one magnetic run in fifty ended in another state."}, "notes": ["A learned potential took the relaxation's first steps, and DFT finished it. No distortion of lower symmetry was looked for, except any that an order of spins or orbitals brings, so the crystal may be unstable against one.", "The hull is built from a list of measured and predicted phases of these elements, in the same method. Most of those were relaxed by a learned potential and then loosely by DFT, which in a few left the potential's cell as it was.", "In our tests the cohesive energies of 22 transition metals missed by 0.4 eV per atom on average, and a compound carries its elements' errors in proportion.", "The states at the Fermi level are averaged over about 0.1 eV.", "A label such as Y1 counts that element's sites, in the structure's order.", "The formation energy is relative to hcp Y (ferromagnetic in r²SCAN, unlike the real metal; the moments lower that metal by about 40 meV per Y atom), ferromagnetic fcc Ni and black P (measured enthalpies usually start from red P or else from white P, which lies higher)."], "values": {"formation_energy_eV_per_atom": -1.334, "energy_above_hull_meV_per_atom": 0, "cohesive_energy_eV_per_atom": 5.39, "band_gap_eV": 0.0, "states_at_fermi_level_per_eV_per_atom": 0.51, "unenhanced_sommerfeld_coefficient_mJ_per_K2_per_mol_of_atoms": 1.21, "density_g_per_cm3": 5.87, "volume_Å3_per_atom": 16.84, "magnetic_order": "none", "dimensions_of_bonding": 3, "is_polar": false, "nearest_neighbours_Å": {"Ni–P": 2.23, "Y–Ni": 2.93, "Y–P": 2.94}, "neighbours": {"Y1": "6 Ni at 2.93 Å and 6 P at 2.98 Å [YP₆ trigonal prism]", "Y2": "6 P (3 at 2.94 and 3 at 2.97 Å) and 6 Ni (3 at 2.97 and 3 at 3.00 Å) [YP₆ octahedron, angles 81 to 98°]", "Ni1": "3 P at 2.23 Å and 6 Y at 2.97 Å [NiP₃ trigonal plane]", "Ni2": "3 P at 2.23 Å and 6 Y (3 at 2.93 and 3 at 3.00 Å) [NiP₃ trigonal plane]", "P1": "3 Ni at 2.23 Å and 6 Y at 2.97 Å", "P2": "3 Ni at 2.23 Å and 6 Y (3 at 2.94 and 3 at 2.98 Å)"}, "shortest_distances_of_other_pairs_Å": {"Ni–Ni": 3.79, "Y–Y": 3.87}, "lowest_mixture_of_other_formulas": [{"formula": "Y2NiP2", "space_group": "P6_3/mmc", "share_of_atoms": 0.722, "formation_energy_eV_per_atom": -1.532, "structure_is_from": "Alexandria"}, {"formula": "Y2Ni7P4", "space_group": "Pmn2_1", "share_of_atoms": 0.144, "formation_energy_eV_per_atom": -0.935, "structure_is_by_analogy": true}, {"formula": "YNi5", "space_group": "P6/mmm", "share_of_atoms": 0.133, "formation_energy_eV_per_atom": -0.292, "structure_is_from": "the Materials Project"}], "energy_above_that_mixture_meV_per_atom": -53}, "structure": {"cell": {"a": 3.868, "c": 11.698}, "sites": [["Y", "1a", 0, 0, 0], ["Y", "2g", 0, 0, 0.3328], ["Ni", "1d", "1/3", "2/3", 0.5], ["Ni", "2i", "2/3", "1/3", 0.162], ["P", "1f", "2/3", "1/3", 0.5], ["P", "2h", "1/3", "2/3", 0.1692]], "relaxed_in": "r²SCAN", "before_relaxation": {"source": "a calculated one from the Alexandria database", "space_group": "P-6m2", "cell": {"a": 3.895, "c": 11.692}, "sites": [["Y", "1a", 0, 0, 0], ["Y", "2g", 0, 0, 0.3328], ["Ni", "1d", "1/3", "2/3", 0.5], ["Ni", "2i", "2/3", "1/3", 0.1629], ["P", "1f", "2/3", "1/3", 0.5], ["P", "2h", "1/3", "2/3", 0.1689]]}}, "notes_on_the_results": {"notes": ["Through its 6 P, each Y shares faces with 2 Y, edges with 6 Y and 6 Ni, and corners with 12 Y (Y–P–Y 136°) and 6 Ni. Through its 3 P, each Ni shares edges with 6 Y, and corners with 6 Y and 6 Ni (Ni–P–Ni 120°).", "Another structure of this formula, one from the Materials Project in space group P6_3/mmc, is level with the crystal, and has nearly the same volume.", "No lower state came from starting with parallel or opposed spins. The first, coarse run had moments, which died in the relaxation."]}, "run_times": {"relaxation_and_ground_state": ["The learned potential PET-OMat, first guess at the structure, which DFT may not use (9 atoms): 10 s on 4 vCPUs (AMD EPYC).", "r²SCAN single point, 13 runs: from 8 s (9 atoms, 324 k-points, light settings) to 61 s (18 atoms, 162 k-points, spin-polarised, light settings) on 4 vCPUs (Intel Xeon), summing to 5.0 min.", "r²SCAN single point, 2 runs (18 atoms, spin-polarised, light settings): 37 s (200 k-points) and 39 s (150 k-points) on 16 vCPUs (Intel Xeon).", "r²SCAN relaxation, 2 runs (9 atoms, 400 k-points, spin-polarised, 6 steps): 16 to 21 s each on 16 vCPUs.", "r²SCAN single point with band energies (9 atoms, 400 k-points, bands at 152 k-points): 11 s on 16 vCPUs (Intel Xeon).", "Together these used 54 vCPU-minutes."]}}